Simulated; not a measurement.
{"formula": "ScTiAl6", "space_group": "P-6m2", "property": "relaxed structure and formation energy", "method": {"name": "r²SCAN", "program": "dft", "known_error": "On alloys and other crystals with few anions or none in our tests, it missed measured formation enthalpies by 0.05 eV per atom and volumes by 1.5% on average. Its competing phases and elements may have used any of our builds. Put on one zero, their energies agreed within 0.13 meV per atom in nine of ten, but about one magnetic run in fifty ended in another state."}, "notes": ["A learned potential took the relaxation's first steps, and DFT finished it. No distortion of lower symmetry was looked for, except any that an order of spins or orbitals brings, so the crystal may be unstable against one.", "The hull is built from a list of measured and predicted phases of these elements, in the same method. Most of those were relaxed by a learned potential and then loosely by DFT, which in a few left the potential's cell as it was.", "In our tests the cohesive energies of 22 transition metals missed by 0.4 eV per atom on average, and a compound carries its elements' errors in proportion.", "The states at the Fermi level are averaged over about 0.1 eV.", "A label such as Al1 counts that element's sites, in the structure's order.", "The formation energy is relative to hcp Sc (ferromagnetic in r²SCAN, unlike the real metal; the moments lower that metal by about 40 meV per Sc atom), ω-Ti (lower in r²SCAN than its usual form) and fcc Al."], "structure": {"cell": {"a": 5.672, "c": 4.688}, "sites": [["Sc", "1a", 0, 0, 0], ["Ti", "1d", "1/3", "2/3", 0.5], ["Al", "3j", 0.5003, 0.4997, 0], ["Al", "3k", 0.826, 0.174, 0.5]], "relaxed_in": "r²SCAN", "before_relaxation": {"source": "a calculated one from the Open Quantum Materials Database", "space_group": "P-6m2", "cell": {"a": 5.698, "c": 4.716}, "sites": [["Sc", "1a", 0, 0, 0], ["Ti", "1d", "1/3", "2/3", 0.5], ["Al", "3j", 0.5002, 0.4998, 0], ["Al", "3k", 0.8265, 0.1735, 0.5]]}}, "values": {"formation_energy_eV_per_atom": -0.38, "energy_above_hull_meV_per_atom": 80, "cohesive_energy_eV_per_atom": 4.16, "band_gap_eV": 0.0, "states_at_fermi_level_per_eV_per_atom": 0.37, "unenhanced_sommerfeld_coefficient_mJ_per_K2_per_mol_of_atoms": 0.87, "density_g_per_cm3": 3.24, "volume_Å3_per_atom": 16.33, "magnetic_order": "none", "dimensions_of_bonding": 3, "is_polar": false, "nearest_neighbours_Å": {"Al–Al": 2.71, "Sc–Al": 2.84, "Ti–Al": 2.84}, "neighbours": {"Sc": "12 Al (6 at 2.84 and 6 at 2.90 Å) [anticuboctahedron]", "Ti": "12 Al (6 at 2.84 and 6 at 2.86 Å) [anticuboctahedron]", "Al1": "8 Al (2 at 2.83 and 6 at 2.84 Å), 2 Sc at 2.84 Å and 2 Ti at 2.86 Å [anticuboctahedron]", "Al2": "8 Al (2 at 2.71, 4 at 2.84 and 2 at 2.96 Å), 2 Ti at 2.84 Å and 2 Sc at 2.90 Å [anticuboctahedron]"}, "lowest_mixture_of_other_formulas": [{"formula": "ScAl3", "space_group": "Pm-3m", "share_of_atoms": 0.5, "formation_energy_eV_per_atom": -0.481, "structure_is_from": "the Materials Project"}, {"formula": "TiAl3", "space_group": "I4/mmm", "share_of_atoms": 0.5, "formation_energy_eV_per_atom": -0.44}], "energy_above_that_mixture_meV_per_atom": 80}, "notes_on_the_results": {"notes": ["Another structure of this formula, one from Alexandria in space group P4/mmm, lies 64 meV per atom below the crystal. That structure has a formation energy of −0.445 eV per atom and 16.2 Å³ per atom, and is listed with 8 atoms in its primitive cell. On its own mesh of k-points, that structure's gap is zero in r²SCAN.", "No lower state came from starting with parallel or opposed spins."]}, "run_times": {"relaxation_and_ground_state": ["The learned potential PET-MAD, first guess at the structure, which DFT may not use (8 atoms): 17 s on 4 vCPUs (AMD EPYC).", "r²SCAN single point, 6 runs: from 11 s (8 atoms, 288 k-points, light settings) to 46 s (8 atoms, 288 k-points, spin-polarised, light settings) on 4 vCPUs (Intel Xeon), summing to 2.2 min.", "r²SCAN single point, 2 runs (16 atoms, 144 k-points, spin-polarised, light settings): 11 to 22 s each on 16 vCPUs (Intel Xeon).", "r²SCAN relaxation (8 atoms, 392 k-points, 5 steps): 22 s on 4 vCPUs (Intel Xeon).", "r²SCAN relaxation (8 atoms, 891 k-points, 4 steps): 6 s on 16 vCPUs (Intel Xeon).", "r²SCAN single point with band energies (8 atoms, 441 k-points, bands at 152 k-points): 9 s on 4 vCPUs (AMD EPYC).", "Together these used 22 vCPU-minutes."]}}